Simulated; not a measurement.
{"material": "MoN on CdS(0001)", "family": "semiconductors under one contact", "design": {"semiconductor": "CdS", "face": "(0001)", "contact": "MoN"}, "name": "MoN on CdS(0001)", "semiconductor": "CdS", "semiconductor_face": "(0001)", "contact": "MoN", "contact_structure": "rock salt", "contact_space_group": "Fm-3m", "spin": "none, so any magnetic order is left out", "terminating_element": null, "segregated_element": null, "method": "Periodic cells of alternating semiconductor and contact, each with two interfaces and its own orientation of the contact, which takes the strain. The learned potential PET-MAD chose each cell's endings and arrangement. Our DFT code then relaxed all but the semiconductor's middle in r²SCAN (PAW, 480 eV). A barrier joins r²SCAN's Fermi level to the bulk's HSE06 band edges through the electrostatic potential in that middle, with spin–orbit coupling in the valence edge. It is the named face's, and the interface energy is the mean of that face's and the opposite one's. The interface energy is against the bulk semiconductor and a bulk supercell of the strained contact that is free to distort, at the chemical potentials given, which are in the middle of any range that is left free, and against the pure element for any added atoms. That supercell has the area in which the cell was searched, and is at least 8 Å thick. The interface energy with no reservoir has each cell at the potentials that favour it least, of those that the two crystals allow. A relaxation has settled once its forces are under 0.12 eV/Å and the next step promises under 0.03 eV, or once they are under 0.35 eV/Å and two steps have gained under 0.03 eV.", "check_against_measurements": {"summary": "The calculated electron barriers were compared with 84 published values, for cleanly laid metals and a few silicides on 16 semiconductors, and their difference between two semiconductors under one contact was 0.42 eV off (root mean square), or 0.38 eV without two partly finished cases. Diamond, SiC, GaN and ZnO were then set aside, as their barriers had been 0.6 to 1.2 eV off in separate checks of changing the contact, and on the other eleven it was 0.30 eV off, against 0.58 eV for predicting none, with barriers that were 0.16 eV too low on average, and nearly 0.4 eV on ZnS, ZnTe and CdTe. The difference between two contacts on one III–V crystal was worse than predicting none, and so was that between two nitrides or other such compounds on Si or Ge. On Ge, counting a later comparison, six of the seven contacts that were calculated under 0.35 eV measure 0.49 to 0.60. The ordered alloys, InAs, GaSb, AlSb, AlP, BP, BAs, BeTe, CdSe, the polar faces of CdS, compound contacts on any of these but Si and Ge, hole barriers, interface energies and the effect of changing the face are unchecked.", "properties": {"electron barrier": {"bar": "missed, with an error in a change of 0.42 eV, against a bar of 0.40 and 1.50 for predicting no change, once two partly finished cases are counted", "least_change_taken_as_resolved": "0.45 eV"}}, "failed": {"a barrier's change between two contacts on one III–V crystal": "an error in a change of 0.22 eV, against a bar of 0.40 and 0.17 for predicting no change", "a barrier's change between two nitrides or other such compounds on Si or Ge": "an error in a change of 0.36 eV, against a bar of 0.40 and 0.26 for predicting no change"}}, "notes": ["on this polar face the barrier is rough, as the potential's slope in the semiconductor's middle is followed in a straight line to the face", "every interface is clean and at 0 K; the search lets the outer 3 to 4 Å of each crystal mix, which for a reactive metal can take up most or all of the contact, as that may be only 11 Å thick", "the search is short and can miss the lowest arrangement, and the barriers have no image lowering or band bending", "the k-mesh is shifted to leave out the zone's centre, so states at a band's very edge aren't sampled; a negative barrier means that the Fermi level lies in the band, and its size is rough", "VASP supplied the band edges' small steps from the k-mesh to the true extrema, and the spin–orbit shift", "the search could add or remove outer atoms, so the element that meets the contact needn't be the one that usually ends this face"], "caution": "Some of these results are doubtful; see the notes after them.", "electron_barrier_eV": 0.22, "hole_barrier_eV": 1.95, "hse06_band_gap_eV": 2.16, "interface_energy_J_per_m2": 0.39, "interface_energy_with_no_reservoir_J_per_m2": 0.91, "values_are": "means over the cells", "cells_without_a_result": 0, "barrier_standard_error_eV": 0.07, "barrier_standard_error_is": "from the 0.14 eV by which such a contact's cells usually scatter", "chemical_potentials_against_the_elements_eV": {"Cd": -0.81, "S": -0.81, "Mo": -0.08, "N": -0.08}, "cells": [{"contact_face": "(100)", "contact_strains_percent": [0.2, -3.5], "area_angstrom2": 90.4, "formula": "Cd42Mo57N60S48", "electron_barrier_eV": 0.25, "hole_barrier_eV": 1.91, "interface_energy_J_per_m2": 0.18, "rough_electron_barrier_at_the_opposite_face_eV": 0.14, "k_mesh": [4, 4, 1], "largest_force_eV_per_angstrom": 0.148, "relaxation_settled": false, "thickest_mixed_layer_angstrom": 0.0, "contact_atoms": 117, "contact_atoms_over_3.6_angstrom_from_the_semiconductors": 79, "structure_from_the_learned_potential": {"lattice_angstrom": [[-8.341, 0.0, 0.0], [2.085, -10.835, 0.0], [-0.939, -0.999, 39.534]], "species": ["N", "N", "N", "N", "N", "N", "N", "N", "N", "N", "Mo", "Mo", "Mo", "Mo", "Mo", "Mo", "Mo", "Mo", "Mo", "Mo", "Mo", "Mo", "N", "N", "Mo", "Mo", "N", "N", "N", "N", "Mo", "Mo", "Mo", "Mo", "N", "N", "N", "N", "S", "S", "S", "S", "S", "S", "Cd", "Cd", "Cd", "Cd", "Cd", "Cd", "S", "S", "S", "S", "S", "S", "Cd", "Cd", "Cd", "Cd", "Cd", "Cd", "S", "S", "S", "S", "S", "S", "Cd", "Cd", "Cd", "Cd", "Cd", "Cd", "S", "S", "S", "S", "S", "S", "Cd", "Cd", "Cd", "Cd", "Cd", "Cd", "S", "S", "S", "S", "S", "S", "Cd", "Cd", "Cd", "Cd", "Cd", "Cd", "S", "S", "S", "S", "S", "S", "Cd", "Cd", "Cd", "Cd", "Cd", "Cd", "S", "S", "S", "S", "S", "S", "Cd", "Cd", "Cd", "Cd", "Cd", "Cd", "S", "S", "S", "S", "S", "S", "Mo", "Mo", "Mo", "Mo", "Mo", "N", "Mo", "N", "N", "N", "Mo", "N", "N", "Mo", "Mo", "N", "N", "N", "N", "Mo", "Mo", "Mo", "Mo", "Mo", "Mo", "Mo", "Mo", "N", "Mo", "N", "Mo", "N", "N", "N", "N", "N", "N", "N", "N", "N", "N", "N", "N", "N", "N", "N", "N", "N", "N", "Mo", "Mo", "Mo", "Mo", "Mo", "Mo", "Mo", "Mo", "Mo", "Mo", "N", "N", "N", "N", "N", "N", "N", "N", "N", "N", "Mo", "Mo", "Mo", "Mo", "Mo", "Mo", "Mo", "Mo", "Mo", "Mo"], "cartesian_positions_angstrom": [[-1.508, -7.8, -17.422], [-5.637, -3.746, -17.042], [-3.447, -5.944, -17.418], [-5.583, -8.008, -16.732], [0.696, -10.161, -17.113], [-7.667, -1.486, -17.219], [-3.557, -1.669, -17.075], [0.635, -5.834, -16.618], [-1.465, -3.837, -17.106], [-3.422, -9.937, -17.117], [-5.652, -1.196, -16.988], [-1.403, -1.672, -17.185], [-5.472, -10.194, -16.857], [0.591, -3.693, -16.79], [-3.541, -3.926, -16.763], [-1.361, -9.779, -16.774], [0.565, -7.959, -16.671], [-5.432, -5.898, -16.564], [-3.428, -7.783, -16.459], [-1.524, -5.946, -16.48], [-5.505, -3.68, -14.984], [0.712, -9.979, -15.032], [-5.371, -1.514, -15.028], [-1.195, -1.313, -15.091], [-7.361, -1.22, -14.952], [-3.128, -1.443, -15.02], [-7.614, -3.297, -14.784], [-3.421, -3.491, -14.799], [-5.5, -10.006, -14.844], [-1.371, -10.229, -14.839], [-5.751, -7.923, -14.615], [-3.604, -5.577, -14.583], [0.435, -5.211, -14.614], [-1.459, -8.132, -14.588], [-5.831, -5.734, -14.485], [0.563, -7.926, -14.497], [-1.502, -5.863, -14.48], [-3.566, -7.762, -14.495], [-6.706, -1.239, -12.442], [-2.491, -1.28, -12.426], [-3.982, -4.954, -12.151], [0.181, -4.888, -12.134], [-5.978, -8.434, -12.126], [-1.776, -8.485, -12.116], [-4.561, -0.072, -11.567], [-1.945, -3.598, -11.479], [-0.397, -0.029, -11.482], [-6.113, -3.586, -11.434], [-3.859, -7.337, -11.238], [0.302, -7.265, -11.229], [-4.284, -0.013, -8.993], [-0.118, -0.008, -8.95], [-2.021, -3.574, -8.921], [-6.177, -3.57, -8.907], [-4.124, -7.224, -8.75], [0.037, -7.208, -8.742], [-6.35, -1.169, -8.048], [-2.205, -1.186, -8.05], [-4.092, -4.774, -8.045], [0.06, -4.754, -8.046], [-2.045, -8.492, -8.034], [-6.22, -8.468, -8.033], [-6.256, -8.427, -5.5], [0.0, -4.816, -5.5], [-2.085, -8.427, -5.5], [-4.17, -4.816, -5.5], [-6.256, -1.204, -5.5], [-2.085, -1.204, -5.5], [-4.17, -7.223, -4.666], [-6.256, -3.612, -4.666], [0.0, -7.223, -4.666], [-2.085, -3.612, -4.666], [-2.085, -10.835, -4.666], [0.0, 0.0, -4.666], [-4.17, -7.223, -2.112], [-6.256, -3.612, -2.112], [0.0, -7.223, -2.112], [-2.085, -3.612, -2.112], [-2.085, -10.835, -2.112], [0.0, 0.0, -2.112], [-6.256, -8.427, -1.277], [0.0, -4.816, -1.277], [-2.085, -8.427, -1.277], [-4.17, -4.816, -1.277], [-6.256, -1.204, -1.277], [-2.085, -1.204, -1.277], [-6.256, -8.427, 1.277], [0.0, -4.816, 1.277], [-2.085, -8.427, 1.277], [-4.17, -4.816, 1.277], [-6.256, -1.204, 1.277], [-2.085, -1.204, 1.277], [-4.17, -7.223, 2.112], [-6.256, -3.612, 2.112], [0.0, -7.223, 2.112], [-2.085, -3.612, 2.112], [-2.085, -10.835, 2.112], [0.0, 0.0, 2.112], [-4.17, -7.223, 4.666], [-6.256, -3.612, 4.666], [0.0, -7.223, 4.666], [-2.085, -3.612, 4.666], [-2.085, -10.835, 4.666], [0.0, 0.0, 4.666], [-6.256, -8.427, 5.5], [0.0, -4.816, 5.5], [-2.085, -8.427, 5.5], [-4.17, -4.816, 5.5], [-6.256, -1.204, 5.5], [-2.085, -1.204, 5.5], [-6.198, -8.452, 8.026], [0.018, -4.747, 8.047], [-4.133, -4.801, 8.052], [-6.293, -1.209, 8.047], [-1.97, -8.41, 8.063], [-2.16, -1.222, 8.119], [-4.095, -7.215, 8.725], [0.118, -7.151, 8.783], [-6.215, -3.595, 8.854], [-0.039, -0.027, 8.826], [-2.124, -10.782, 8.932], [-2.067, -3.604, 8.99], [-5.163, -0.256, 11.251], [-4.301, -7.657, 11.248], [0.353, -6.985, 11.346], [-2.073, -4.342, 11.43], [-6.12, -4.172, 11.41], [1.752, -10.496, 11.39], [0.09, -4.831, 12.596], [-6.02, -6.444, 12.701], [-4.613, -9.855, 12.738], [-2.723, -6.975, 12.995], [0.552, -8.973, 13.008], [-4.126, -2.522, 13.462], [-6.156, -2.934, 13.507], [-0.346, -10.843, 13.394], [-2.9, -9.005, 13.43], [-5.932, -8.357, 13.462], [-4.516, -0.385, 13.557], [-0.207, -2.789, 13.508], [-6.605, -0.904, 13.595], [-2.164, -3.258, 13.694], [-0.383, -0.667, 13.68], [-0.877, -7.735, 13.763], [-1.594, -5.217, 13.886], [-4.205, -6.459, 13.912], [-6.621, -5.008, 13.958], [0.233, -6.323, 14.661], [-2.122, -8.488, 15.212], [-6.498, -8.835, 15.315], [-6.358, -0.062, 15.437], [-0.21, -10.766, 15.354], [-4.408, -2.417, 15.473], [-0.298, -2.543, 15.705], [-2.126, -4.605, 15.835], [-2.328, -2.096, 15.652], [-6.236, -4.341, 15.788], [-0.212, -0.167, 15.77], [-4.273, -6.842, 15.923], [-4.243, -4.524, 16.089], [-4.345, -0.356, 15.85], [-6.439, -6.771, 15.926], [-4.38, -8.877, 15.829], [0.004, -4.641, 16.063], [-6.483, -2.268, 16.083], [-0.129, -8.89, 16.034], [-2.169, -6.597, 15.994], [-2.168, -0.301, 18.017], [-0.274, -6.828, 18.004], [-2.276, -8.947, 17.317], [-6.361, -0.09, 17.941], [-0.254, -2.54, 17.948], [-2.106, -4.613, 18.083], [-4.409, -6.508, 17.997], [-6.433, -8.94, 17.973], [-4.378, -2.217, 18.211], [-6.272, -4.467, 18.098], [-4.222, -8.762, 18.012], [-4.139, -4.318, 18.291], [-6.513, -6.677, 18.074], [-0.24, -8.951, 18.08], [-4.242, -0.038, 18.146], [-6.505, -2.199, 18.217], [-0.008, -4.767, 18.219], [-2.365, -6.992, 17.984], [-0.051, -0.388, 18.151], [-2.314, -2.531, 17.691], [-4.474, -0.297, 20.308], [-2.341, -6.711, 20.061], [-4.462, -9.044, 20.087], [-0.338, -0.087, 20.292], [-2.203, -2.289, 20.202], [-4.469, -4.759, 20.384], [-6.582, -6.878, 20.882], [-0.204, -8.84, 20.747], [-6.404, -2.643, 20.398], [-0.289, -4.659, 20.445], [-6.622, -8.738, 19.976], [-6.584, -4.873, 20.159], [-0.158, -6.8, 20.028], [-2.303, -8.875, 20.04], [-6.567, -0.353, 20.189], [-0.079, -2.22, 20.058], [-2.386, -4.477, 20.309], [-4.604, -6.931, 20.046], [-2.452, 0.015, 20.078], [-4.239, -2.634, 20.326]]}, "structure_relaxed_in_r2scan": {"lattice_angstrom": [[-8.341, 0.0, 0.0], [2.085, -10.835, 0.0], [-0.927, -0.715, 39.431]], "species": ["N", "N", "N", "N", "N", "N", "N", "N", "N", "N", "Mo", "Mo", "Mo", "Mo", "Mo", "Mo", "Mo", "Mo", "Mo", "Mo", "Mo", "Mo", "N", "N", "Mo", "Mo", "N", "N", "N", "N", "Mo", "Mo", "Mo", "Mo", "N", "N", "N", "N", "S", "S", "S", "S", "S", "S", "Cd", "Cd", "Cd", "Cd", "Cd", "Cd", "S", "S", "S", "S", "S", "S", "Cd", "Cd", "Cd", "Cd", "Cd", "Cd", "S", "S", "S", "S", "S", "S", "Cd", "Cd", "Cd", "Cd", "Cd", "Cd", "S", "S", "S", "S", "S", "S", "Cd", "Cd", "Cd", "Cd", "Cd", "Cd", "S", "S", "S", "S", "S", "S", "Cd", "Cd", "Cd", "Cd", "Cd", "Cd", "S", "S", "S", "S", "S", "S", "Cd", "Cd", "Cd", "Cd", "Cd", "Cd", "S", "S", "S", "S", "S", "S", "Cd", "Cd", "Cd", "Cd", "Cd", "Cd", "S", "S", "S", "S", "S", "S", "Mo", "Mo", "Mo", "Mo", "Mo", "N", "Mo", "N", "N", "N", "Mo", "N", "N", "Mo", "Mo", "N", "N", "N", "N", "Mo", "Mo", "Mo", "Mo", "Mo", "Mo", "Mo", "Mo", "N", "Mo", "N", "Mo", "N", "N", "N", "N", "N", "N", "N", "N", "N", "N", "N", "N", "N", "N", "N", "N", "N", "N", "Mo", "Mo", "Mo", "Mo", "Mo", "Mo", "Mo", "Mo", "Mo", "Mo", "N", "N", "N", "N", "N", "N", "N", "N", "N", "N", "Mo", "Mo", "Mo", "Mo", "Mo", "Mo", "Mo", "Mo", "Mo", "Mo"], "cartesian_positions_angstrom": [[-1.32, -8.132, -17.154], [-5.55, -3.885, -16.898], [-3.35, -6.137, -17.347], [-5.384, -8.234, -16.943], [0.976, -10.456, -17.09], [-7.508, -1.709, -17.227], [-3.386, -1.681, -17.074], [0.75, -6.052, -16.691], [-1.414, -4.04, -17.076], [-3.232, -10.242, -17.088], [-5.506, -1.475, -16.807], [-1.268, -1.933, -17.15], [-5.23, -10.486, -16.85], [0.622, -3.895, -16.722], [-3.447, -4.182, -16.705], [-1.097, -10.287, -16.786], [0.839, -8.306, -16.705], [-5.355, -6.147, -16.585], [-3.298, -7.977, -16.448], [-1.349, -6.185, -16.43], [-5.26, -3.871, -14.892], [0.829, -10.192, -15.018], [-5.217, -1.75, -14.849], [-1.054, -1.506, -15.072], [-7.285, -1.367, -14.884], [-3.032, -1.458, -14.958], [-7.504, -3.478, -14.766], [-3.21, -3.629, -14.805], [-5.346, -10.139, -14.888], [-1.293, -10.276, -14.742], [-5.662, -8.086, -14.697], [-3.498, -5.734, -14.553], [0.5, -5.386, -14.623], [-1.494, -8.265, -14.582], [-5.741, -5.883, -14.527], [0.61, -8.101, -14.659], [-1.418, -6.038, -14.42], [-3.536, -7.888, -14.484], [-6.68, -1.258, -12.37], [-2.433, -1.283, -12.39], [-4.033, -4.916, -12.156], [0.218, -4.943, -12.145], [-5.991, -8.475, -12.194], [-1.804, -8.455, -12.118], [-4.526, -0.058, -11.609], [-1.913, -3.659, -11.576], [-0.349, -0.043, -11.442], [-6.15, -3.585, -11.397], [-3.92, -7.321, -11.282], [0.299, -7.304, -11.27], [-4.26, -0.022, -8.996], [-0.103, -0.011, -8.906], [-2.014, -3.598, -8.962], [-6.18, -3.59, -8.862], [-4.118, -7.233, -8.773], [0.044, -7.226, -8.764], [-6.322, -1.175, -8.054], [-2.195, -1.221, -8.062], [-4.072, -4.787, -8.055], [0.047, -4.777, -8.052], [-2.038, -8.501, -8.044], [-6.213, -8.46, -8.031], [-6.256, -8.427, -5.5], [0.0, -4.816, -5.5], [-2.085, -8.427, -5.5], [-4.17, -4.816, -5.5], [-6.256, -1.204, -5.5], [-2.085, -1.204, -5.5], [-4.17, -7.223, -4.666], [-6.256, -3.612, -4.666], [0.0, -7.223, -4.666], [-2.085, -3.612, -4.666], [-2.085, -10.835, -4.666], [0.0, 0.0, -4.666], [-4.17, -7.223, -2.112], [-6.256, -3.612, -2.112], [0.0, -7.223, -2.112], [-2.085, -3.612, -2.112], [-2.085, -10.835, -2.112], [0.0, 0.0, -2.112], [-6.256, -8.427, -1.277], [0.0, -4.816, -1.277], [-2.085, -8.427, -1.277], [-4.17, -4.816, -1.277], [-6.256, -1.204, -1.277], [-2.085, -1.204, -1.277], [-6.256, -8.427, 1.277], [0.0, -4.816, 1.277], [-2.085, -8.427, 1.277], [-4.17, -4.816, 1.277], [-6.256, -1.204, 1.277], [-2.085, -1.204, 1.277], [-4.17, -7.223, 2.112], [-6.256, -3.612, 2.112], [0.0, -7.223, 2.112], [-2.085, -3.612, 2.112], [-2.085, -10.835, 2.112], [0.0, 0.0, 2.112], [-4.17, -7.223, 4.666], [-6.256, -3.612, 4.666], [0.0, -7.223, 4.666], [-2.085, -3.612, 4.666], [-2.085, -10.835, 4.666], [0.0, 0.0, 4.666], [-6.256, -8.427, 5.5], [0.0, -4.816, 5.5], [-2.085, -8.427, 5.5], [-4.17, -4.816, 5.5], [-6.256, -1.204, 5.5], [-2.085, -1.204, 5.5], [-6.208, -8.464, 8.022], [0.017, -4.737, 8.049], [-4.18, -4.83, 8.054], [-6.257, -1.194, 8.026], [-1.981, -8.408, 8.041], [-2.128, -1.271, 8.12], [-4.112, -7.247, 8.806], [0.107, -7.151, 8.745], [-6.217, -3.549, 8.93], [-0.013, -0.049, 8.85], [-2.062, -10.777, 8.944], [-2.107, -3.682, 9.0], [-5.102, -0.356, 11.213], [-4.164, -7.674, 11.29], [0.298, -7.055, 11.344], [-2.201, -4.548, 11.472], [-6.316, -4.147, 11.415], [1.821, -10.476, 11.391], [-0.046, -5.024, 12.626], [-6.054, -6.534, 12.723], [-4.504, -9.884, 12.736], [-2.332, -6.98, 12.914], [0.639, -8.98, 13.07], [-4.102, -2.549, 13.477], [-6.126, -2.965, 13.604], [-0.28, -10.891, 13.389], [-2.803, -9.011, 13.447], [-5.807, -8.39, 13.489], [-4.411, -0.391, 13.509], [-0.398, -2.734, 13.556], [-6.557, -0.969, 13.588], [-2.224, -3.37, 13.686], [-0.295, -0.587, 13.643], [-0.808, -7.816, 13.936], [-1.641, -5.274, 13.986], [-4.156, -6.279, 13.649], [-6.674, -5.037, 13.9], [0.276, -6.358, 14.775], [-2.074, -8.617, 15.323], [-6.377, -8.83, 15.348], [-6.253, -0.124, 15.406], [-0.064, -10.695, 15.339], [-4.359, -2.197, 15.483], [-0.307, -2.56, 15.72], [-2.138, -4.722, 15.912], [-2.267, -1.975, 15.663], [-6.182, -4.363, 15.737], [-0.06, -0.116, 15.831], [-4.193, -6.594, 15.412], [-4.179, -4.465, 15.994], [-4.204, -0.083, 15.847], [-6.297, -6.721, 15.927], [-4.254, -8.8, 15.878], [0.058, -4.67, 16.063], [-6.462, -2.276, 16.003], [0.019, -8.876, 16.099], [-2.253, -6.728, 16.121], [-2.034, -0.362, 17.943], [-0.174, -6.875, 18.039], [-2.142, -8.907, 17.432], [-6.204, -0.089, 17.952], [-0.129, -2.581, 17.976], [-2.027, -4.692, 18.108], [-4.325, -6.543, 17.888], [-6.282, -8.926, 18.025], [-4.27, -2.229, 18.058], [-6.203, -4.473, 18.018], [-4.117, -8.679, 18.088], [-4.058, -4.33, 18.193], [-6.423, -6.665, 18.07], [-0.08, -9.003, 18.141], [-4.067, -0.01, 18.146], [-6.415, -2.18, 18.156], [0.076, -4.796, 18.219], [-2.284, -6.95, 18.165], [0.074, -0.358, 18.107], [-2.184, -2.571, 17.673], [-4.28, -0.299, 20.302], [-2.169, -6.718, 20.319], [-4.278, -9.023, 20.191], [-0.145, -0.105, 20.273], [-2.054, -2.3, 20.097], [-4.358, -4.69, 20.354], [-6.448, -6.717, 20.782], [-0.033, -8.88, 20.477], [-6.244, -2.534, 20.359], [-0.143, -4.582, 20.449], [-6.331, -8.603, 20.046], [-6.458, -4.799, 20.063], [-0.086, -6.675, 20.055], [-2.178, -8.872, 20.136], [-6.425, -0.364, 20.094], [0.086, -2.195, 20.022], [-2.292, -4.415, 20.273], [-4.277, -6.878, 19.994], [-2.275, -0.034, 19.979], [-4.108, -2.598, 20.202]]}}, {"contact_face": "(111)", "contact_strains_percent": [0.1, 0.1], "area_angstrom2": 105.4, "formula": "Cd49Mo63N65S58", "electron_barrier_eV": 0.1, "hole_barrier_eV": 2.07, "interface_energy_J_per_m2": 0.27, "rough_electron_barrier_at_the_opposite_face_eV": 0.98, "k_mesh": [4, 4, 1], "largest_force_eV_per_angstrom": 0.113, "relaxation_settled": true, "thickest_mixed_layer_angstrom": 0.0, "contact_atoms": 128, "contact_atoms_over_3.6_angstrom_from_the_semiconductors": 88, "structure_from_the_learned_potential": {"lattice_angstrom": [[-2.085, 10.835, 0.0], [-8.341, -7.223, 0.0], [-3.523, -4.474, 39.06]], "species": ["N", "N", "N", "N", "N", "N", "N", "N", "N", "N", "N", "N", "N", "Mo", "Mo", "Mo", "Mo", "Mo", "Mo", "Mo", "Mo", "Mo", "Mo", "N", "N", "N", "N", "N", "N", "N", "N", "N", "N", "N", "N", "N", "Mo", "Mo", "Mo", "Mo", "Cd", "S", "S", "S", "S", "S", "S", "S", "Cd", "Cd", "Cd", "Cd", "Cd", "Cd", "S", "S", "S", "S", "S", "S", "S", "Cd", "Cd", "Cd", "Cd", "Cd", "Cd", "Cd", "S", "S", "S", "S", "S", "S", "S", "Cd", "Cd", "Cd", "Cd", "Cd", "Cd", "Cd", "S", "S", "S", "S", "S", "S", "S", "Cd", "Cd", "Cd", "Cd", "Cd", "Cd", "Cd", "S", "S", "S", "S", "S", "S", "S", "Cd", "Cd", "Cd", "Cd", "Cd", "Cd", "Cd", "S", "S", "S", "S", "S", "S", "S", "Cd", "Cd", "Cd", "Cd", "Cd", "Cd", "Cd", "S", "S", "S", "S", "S", "S", "S", "Cd", "Cd", "Cd", "Cd", "Cd", "Cd", "Cd", "S", "S", "S", "S", "S", "S", "S", "S", "S", "Mo", "Mo", "Mo", "Mo", "Mo", "Mo", "Mo", "Mo", "Mo", "Mo", "N", "N", "N", "N", "N", "N", "N", "N", "N", "N", "N", "N", "N", "Mo", "Mo", "Mo", "Mo", "Mo", "Mo", "Mo", "Mo", "Mo", "Mo", "Mo", "Mo", "Mo", "N", "N", "N", "N", "N", "N", "N", "N", "N", "N", "N", "N", "N", "Mo", "Mo", "Mo", "Mo", "Mo", "Mo", "Mo", "Mo", "Mo", "Mo", "Mo", "Mo", "Mo", "N", "N", "N", "N", "N", "N", "N", "N", "N", "N", "N", "N", "N", "Mo", "Mo", "Mo", "Mo", "Mo", "Mo", "Mo", "Mo", "Mo", "Mo", "Mo", "Mo", "Mo"], "cartesian_positions_angstrom": [[-1.967, 4.589, -17.584], [-1.798, 1.56, -17.57], [-1.618, 7.68, -17.732], [-7.552, -4.409, -17.396], [-4.882, -2.807, -17.484], [-7.575, -1.233, -17.735], [-4.867, 0.302, -17.547], [-4.418, 6.244, -17.644], [-9.763, 3.433, -17.645], [-7.059, 4.588, -17.497], [-7.087, 1.872, -17.425], [-4.519, 3.238, -17.7], [-2.215, -1.636, -17.278], [-8.472, -2.776, -16.428], [-2.984, 0.183, -16.351], [-2.619, 3.084, -16.354], [-8.391, 0.426, -16.425], [-5.755, -4.449, -16.317], [-5.354, 4.846, -16.332], [-2.385, 9.17, -16.265], [-8.318, 3.065, -16.241], [-5.348, 7.589, -16.228], [-5.593, 1.689, -15.908], [-0.963, 2.909, -15.23], [-3.806, 1.773, -15.348], [-9.242, -1.161, -15.384], [-6.662, -2.848, -15.265], [-3.558, 4.666, -15.239], [-4.003, -1.45, -15.193], [-3.44, 7.669, -15.237], [-1.182, -0.013, -15.189], [-6.563, 0.204, -15.164], [-8.811, 4.862, -15.061], [-6.17, 6.275, -15.032], [-6.343, 3.257, -15.059], [-9.123, 1.674, -15.004], [-2.607, 6.128, -14.696], [-5.741, -1.404, -14.643], [-8.575, -5.82, -14.502], [-7.062, 4.761, -14.112], [-8.39, 0.564, -12.958], [-8.127, 3.011, -12.357], [-6.238, -1.184, -12.343], [-2.122, 6.153, -12.385], [-8.483, -5.015, -12.242], [-2.022, -1.225, -12.292], [-4.179, 2.409, -12.328], [-6.36, 5.858, -12.032], [-2.213, 3.61, -11.458], [-6.39, -3.627, -11.435], [-4.314, 7.344, -11.402], [-3.934, 0.098, -11.4], [-2.086, 10.59, -11.232], [-5.998, 3.396, -11.006], [-8.364, 0.013, -9.166], [-6.297, -3.557, -8.912], [-2.052, 3.663, -8.928], [-4.177, 7.178, -8.879], [-4.202, -0.013, -8.869], [-2.079, 10.807, -8.752], [-6.249, 3.591, -8.582], [-6.4, -1.098, -8.077], [-2.135, -1.243, -8.054], [-1.973, 6.102, -8.071], [-8.346, -4.806, -8.054], [-6.305, 6.075, -8.049], [-4.067, 2.383, -8.033], [-8.358, 2.23, -8.038], [-8.341, -4.816, -5.5], [-2.085, 6.019, -5.5], [-6.256, -1.204, -5.5], [-8.341, 2.408, -5.5], [-2.085, -1.204, -5.5], [-4.17, 2.408, -5.5], [-6.256, 6.019, -5.5], [-6.256, -3.612, -4.666], [-8.341, 0.0, -4.666], [-4.17, 0.0, -4.666], [-6.256, 3.612, -4.666], [0.0, 0.0, -4.666], [-2.085, 3.612, -4.666], [-4.17, 7.223, -4.666], [-6.256, -3.612, -2.112], [-8.341, 0.0, -2.112], [-4.17, 0.0, -2.112], [-6.256, 3.612, -2.112], [0.0, 0.0, -2.112], [-2.085, 3.612, -2.112], [-4.17, 7.223, -2.112], [-8.341, -4.816, -1.277], [-2.085, 6.019, -1.277], [-6.256, -1.204, -1.277], [-8.341, 2.408, -1.277], [-2.085, -1.204, -1.277], [-4.17, 2.408, -1.277], [-6.256, 6.019, -1.277], [-8.341, -4.816, 1.277], [-2.085, 6.019, 1.277], [-6.256, -1.204, 1.277], [-8.341, 2.408, 1.277], [-2.085, -1.204, 1.277], [-4.17, 2.408, 1.277], [-6.256, 6.019, 1.277], [-6.256, -3.612, 2.112], [-8.341, 0.0, 2.112], [-4.17, 0.0, 2.112], [-6.256, 3.612, 2.112], [0.0, 0.0, 2.112], [-2.085, 3.612, 2.112], [-4.17, 7.223, 2.112], [-6.256, -3.612, 4.666], [-8.341, 0.0, 4.666], [-4.17, 0.0, 4.666], [-6.256, 3.612, 4.666], [0.0, 0.0, 4.666], [-2.085, 3.612, 4.666], [-4.17, 7.223, 4.666], [-8.341, -4.816, 5.5], [-2.085, 6.019, 5.5], [-6.256, -1.204, 5.5], [-8.341, 2.408, 5.5], [-2.085, -1.204, 5.5], [-4.17, 2.408, 5.5], [-6.256, 6.019, 5.5], [-6.258, 6.043, 8.047], [-2.036, 5.955, 8.059], [-2.063, -1.343, 8.037], [-4.168, 2.432, 8.038], [-8.33, 2.481, 8.068], [-6.314, -1.162, 8.083], [-8.334, -4.856, 8.134], [-4.142, -0.01, 8.632], [-6.257, -3.581, 8.817], [-4.127, 7.084, 8.91], [-8.387, 0.085, 8.855], [-2.076, 3.579, 8.957], [-6.236, 3.632, 8.937], [-2.136, 10.756, 8.905], [-6.104, 1.542, 11.037], [-3.491, -0.295, 11.172], [-8.908, -2.639, 11.307], [-5.551, -3.057, 11.383], [-3.704, 6.673, 11.452], [-3.264, 3.093, 11.405], [-6.21, 4.653, 11.367], [-8.963, 0.497, 11.401], [-0.147, -0.044, 11.437], [-1.856, 6.077, 12.735], [-4.426, 1.319, 12.674], [-6.95, 0.357, 12.763], [-4.376, 4.842, 12.853], [-4.727, -1.348, 12.89], [-6.596, 6.283, 12.976], [-7.185, -2.526, 13.142], [-1.517, 3.29, 13.064], [-1.973, -0.032, 13.043], [-9.704, 2.145, 13.149], [-8.061, -4.368, 13.801], [-5.067, 3.111, 13.873], [-2.23, 7.786, 14.026], [-8.289, -1.094, 14.025], [-7.619, 4.971, 13.956], [-2.55, 1.621, 14.124], [-7.846, 1.755, 14.089], [-2.951, -1.569, 13.981], [-2.517, 4.568, 14.207], [-5.008, 6.306, 14.274], [-5.319, 0.154, 14.266], [-5.456, -2.824, 14.318], [-0.146, 0.094, 14.203], [-8.592, 3.601, 14.917], [-3.23, 9.425, 15.127], [-0.684, 1.781, 15.333], [-5.862, 4.647, 15.239], [-8.808, -2.764, 15.326], [-5.976, 1.956, 15.337], [-6.527, -4.431, 15.203], [-2.926, 6.339, 15.3], [-6.585, -1.25, 15.434], [-3.683, 3.166, 15.411], [-8.905, 0.392, 15.395], [-3.684, -2.932, 15.532], [-3.417, -0.058, 15.428], [-4.742, -1.261, 16.564], [-6.839, 6.177, 16.514], [-7.174, 3.233, 16.458], [-7.06, 0.484, 16.589], [-7.148, -2.89, 16.697], [-7.261, -5.966, 16.486], [-9.815, 2.061, 16.403], [-1.355, 5.901, 16.665], [-1.752, 3.137, 16.525], [-1.722, 0.061, 16.663], [-3.868, 7.779, 16.524], [-4.105, 4.881, 16.58], [-4.319, 1.536, 16.658], [-7.798, -1.127, 17.867], [-8.292, -4.513, 17.718], [-1.916, 10.815, 17.835], [-2.04, 7.688, 17.593], [-2.404, 4.536, 18.068], [-2.405, 1.746, 17.96], [-2.838, -1.596, 17.695], [-5.07, 6.537, 17.707], [-5.247, 3.302, 17.558], [-5.464, 0.194, 18.004], [-5.196, -2.965, 17.744], [-7.697, 4.623, 17.933], [-8.175, 1.973, 17.824], [-6.129, -1.493, 19.126], [-6.435, -4.434, 18.922], [-8.825, 3.361, 19.337], [-8.949, 0.287, 19.108], [-8.781, -2.783, 18.936], [-0.786, 1.352, 19.216], [-3.111, 9.191, 18.94], [-3.266, 6.304, 18.954], [-3.688, 3.021, 18.967], [-3.451, 0.047, 18.962], [-3.69, -3.035, 19.235], [-5.823, 4.852, 19.031], [-6.276, 1.946, 18.921], [-1.53, 5.828, 20.152], [-1.726, 3.062, 20.245], [-1.796, -0.198, 20.419], [-3.884, 7.879, 20.446], [-3.986, 4.69, 20.253], [-4.591, 1.404, 20.183], [-4.34, -1.291, 20.452], [-6.872, 6.245, 20.434], [-6.911, 3.512, 20.347], [-7.064, 0.262, 20.094], [-7.086, -3.029, 20.416], [-7.305, -5.613, 20.532], [-9.846, 1.874, 20.528]]}, "structure_relaxed_in_r2scan": {"lattice_angstrom": [[-2.085, 10.835, 0.0], [-8.341, -7.223, 0.0], [-3.475, -4.548, 39.168]], "species": ["N", "N", "N", "N", "N", "N", "N", "N", "N", "N", "N", "N", "N", "Mo", "Mo", "Mo", "Mo", "Mo", "Mo", "Mo", "Mo", "Mo", "Mo", "N", "N", "N", "N", "N", "N", "N", "N", "N", "N", "N", "N", "N", "Mo", "Mo", "Mo", "Mo", "Cd", "S", "S", "S", "S", "S", "S", "S", "Cd", "Cd", "Cd", "Cd", "Cd", "Cd", "S", "S", "S", "S", "S", "S", "S", "Cd", "Cd", "Cd", "Cd", "Cd", "Cd", "Cd", "S", "S", "S", "S", "S", "S", "S", "Cd", "Cd", "Cd", "Cd", "Cd", "Cd", "Cd", "S", "S", "S", "S", "S", "S", "S", "Cd", "Cd", "Cd", "Cd", "Cd", "Cd", "Cd", "S", "S", "S", "S", "S", "S", "S", "Cd", "Cd", "Cd", "Cd", "Cd", "Cd", "Cd", "S", "S", "S", "S", "S", "S", "S", "Cd", "Cd", "Cd", "Cd", "Cd", "Cd", "Cd", "S", "S", "S", "S", "S", "S", "S", "Cd", "Cd", "Cd", "Cd", "Cd", "Cd", "Cd", "S", "S", "S", "S", "S", "S", "S", "S", "S", "Mo", "Mo", "Mo", "Mo", "Mo", "Mo", "Mo", "Mo", "Mo", "Mo", "N", "N", "N", "N", "N", "N", "N", "N", "N", "N", "N", "N", "N", "Mo", "Mo", "Mo", "Mo", "Mo", "Mo", "Mo", "Mo", "Mo", "Mo", "Mo", "Mo", "Mo", "N", "N", "N", "N", "N", "N", "N", "N", "N", "N", "N", "N", "N", "Mo", "Mo", "Mo", "Mo", "Mo", "Mo", "Mo", "Mo", "Mo", "Mo", "Mo", "Mo", "Mo", "N", "N", "N", "N", "N", "N", "N", "N", "N", "N", "N", "N", "N", "Mo", "Mo", "Mo", "Mo", "Mo", "Mo", "Mo", "Mo", "Mo", "Mo", "Mo", "Mo", "Mo"], "cartesian_positions_angstrom": [[-2.031, 4.503, -17.607], [-1.904, 1.522, -17.684], [-1.652, 7.754, -17.78], [-7.518, -4.308, -17.391], [-4.89, -2.802, -17.531], [-7.636, -1.163, -17.792], [-5.025, 0.415, -17.523], [-4.609, 6.336, -17.67], [-9.747, 3.447, -17.712], [-7.097, 4.693, -17.572], [-7.172, 1.983, -17.484], [-4.641, 3.339, -17.738], [-2.255, -1.553, -17.398], [-8.513, -2.65, -16.62], [-3.091, 0.28, -16.363], [-2.97, 2.88, -16.39], [-8.498, 0.476, -16.394], [-5.697, -4.447, -16.344], [-5.377, 4.953, -16.342], [-2.456, 9.287, -16.244], [-8.38, 3.097, -16.151], [-5.362, 7.714, -16.083], [-5.96, 1.622, -15.88], [-1.113, 3.005, -15.41], [-4.068, 1.693, -15.309], [-9.433, -1.169, -15.484], [-6.699, -2.815, -15.339], [-3.727, 4.618, -15.277], [-4.074, -1.438, -15.209], [-3.497, 7.715, -15.288], [-1.232, 0.017, -15.259], [-6.819, 0.175, -15.033], [-8.809, 4.967, -15.059], [-6.159, 6.392, -14.914], [-6.42, 3.34, -15.086], [-9.264, 1.735, -14.937], [-2.74, 6.099, -14.757], [-5.832, -1.399, -14.654], [-8.635, -5.674, -14.753], [-7.055, 4.836, -14.127], [-8.61, 0.716, -12.967], [-8.1, 3.109, -12.335], [-6.166, -1.294, -12.319], [-2.122, 6.154, -12.43], [-8.481, -4.939, -12.422], [-2.01, -1.203, -12.342], [-4.18, 2.403, -12.277], [-6.275, 5.835, -12.009], [-2.175, 3.605, -11.487], [-6.365, -3.704, -11.458], [-4.244, 7.376, -11.409], [-3.97, 0.047, -11.431], [-2.126, 10.748, -11.322], [-5.985, 3.409, -10.962], [-8.357, 0.01, -9.147], [-6.288, -3.583, -8.924], [-2.042, 3.654, -8.936], [-4.164, 7.18, -8.876], [-4.188, -0.028, -8.87], [-2.076, 10.822, -8.809], [-6.244, 3.578, -8.534], [-6.38, -1.117, -8.092], [-2.109, -1.237, -8.064], [-1.971, 6.084, -8.076], [-8.337, -4.811, -8.049], [-6.29, 6.068, -8.052], [-4.053, 2.368, -8.042], [-8.376, 2.243, -8.049], [-8.341, -4.816, -5.5], [-2.085, 6.019, -5.5], [-6.256, -1.204, -5.5], [-8.341, 2.408, -5.5], [-2.085, -1.204, -5.5], [-4.17, 2.408, -5.5], [-6.256, 6.019, -5.5], [-6.256, -3.612, -4.666], [-8.341, 0.0, -4.666], [-4.17, 0.0, -4.666], [-6.256, 3.612, -4.666], [0.0, 0.0, -4.666], [-2.085, 3.612, -4.666], [-4.17, 7.223, -4.666], [-6.256, -3.612, -2.112], [-8.341, 0.0, -2.112], [-4.17, 0.0, -2.112], [-6.256, 3.612, -2.112], [0.0, 0.0, -2.112], [-2.085, 3.612, -2.112], [-4.17, 7.223, -2.112], [-8.341, -4.816, -1.277], [-2.085, 6.019, -1.277], [-6.256, -1.204, -1.277], [-8.341, 2.408, -1.277], [-2.085, -1.204, -1.277], [-4.17, 2.408, -1.277], [-6.256, 6.019, -1.277], [-8.341, -4.816, 1.277], [-2.085, 6.019, 1.277], [-6.256, -1.204, 1.277], [-8.341, 2.408, 1.277], [-2.085, -1.204, 1.277], [-4.17, 2.408, 1.277], [-6.256, 6.019, 1.277], [-6.256, -3.612, 2.112], [-8.341, 0.0, 2.112], [-4.17, 0.0, 2.112], [-6.256, 3.612, 2.112], [0.0, 0.0, 2.112], [-2.085, 3.612, 2.112], [-4.17, 7.223, 2.112], [-6.256, -3.612, 4.666], [-8.341, 0.0, 4.666], [-4.17, 0.0, 4.666], [-6.256, 3.612, 4.666], [0.0, 0.0, 4.666], [-2.085, 3.612, 4.666], [-4.17, 7.223, 4.666], [-8.341, -4.816, 5.5], [-2.085, 6.019, 5.5], [-6.256, -1.204, 5.5], [-8.341, 2.408, 5.5], [-2.085, -1.204, 5.5], [-4.17, 2.408, 5.5], [-6.256, 6.019, 5.5], [-6.25, 6.048, 8.044], [-2.034, 5.982, 8.04], [-2.098, -1.313, 8.049], [-4.195, 2.443, 8.023], [-8.328, 2.495, 8.068], [-6.322, -1.173, 8.082], [-8.339, -4.865, 8.117], [-4.189, 0.018, 8.708], [-6.257, -3.599, 8.84], [-4.13, 7.11, 8.95], [-8.381, 0.1, 8.874], [-2.094, 3.588, 8.916], [-6.246, 3.655, 8.978], [-2.147, 10.752, 8.926], [-6.016, 1.547, 11.091], [-3.489, -0.302, 11.23], [-8.86, -2.679, 11.181], [-5.562, -3.127, 11.395], [-3.564, 6.639, 11.437], [-3.212, 3.041, 11.389], [-6.176, 4.688, 11.441], [-8.86, 0.547, 11.428], [-0.113, -0.018, 11.491], [-1.66, 5.996, 12.687], [-4.354, 1.324, 12.754], [-6.846, 0.319, 12.792], [-4.298, 4.905, 12.887], [-4.837, -1.305, 12.881], [-6.679, 6.251, 13.082], [-7.376, -2.515, 13.025], [-1.466, 3.387, 13.005], [-1.986, -0.059, 13.092], [-9.672, 2.135, 13.223], [-8.371, -4.445, 14.279], [-5.012, 3.178, 13.918], [-2.151, 7.734, 14.076], [-8.252, -1.028, 14.095], [-7.652, 4.947, 14.028], [-2.54, 1.646, 14.16], [-7.84, 1.78, 14.184], [-3.05, -1.554, 14.119], [-2.406, 4.661, 14.234], [-4.995, 6.282, 14.293], [-5.329, 0.197, 14.342], [-5.552, -2.755, 14.279], [-0.16, 0.037, 14.278], [-8.59, 3.6, 14.99], [-3.258, 9.37, 15.172], [-0.912, 1.467, 15.628], [-5.827, 4.644, 15.304], [-8.734, -2.655, 15.334], [-5.925, 1.974, 15.386], [-6.564, -4.281, 15.169], [-2.913, 6.486, 15.423], [-6.567, -1.195, 15.555], [-3.649, 3.201, 15.431], [-8.829, 0.369, 15.498], [-3.784, -2.966, 15.64], [-3.295, 0.068, 15.347], [-4.687, -1.304, 16.65], [-6.85, 6.183, 16.53], [-7.082, 3.3, 16.6], [-7.036, 0.531, 16.7], [-7.182, -2.887, 16.739], [-7.267, -5.933, 16.534], [-9.75, 2.095, 16.416], [-1.376, 5.936, 16.745], [-1.693, 3.202, 16.608], [-1.812, -0.21, 16.834], [-3.971, 7.771, 16.573], [-4.115, 4.875, 16.63], [-4.28, 1.525, 16.684], [-7.777, -1.113, 17.933], [-8.331, -4.541, 17.799], [-1.975, 10.81, 17.846], [-2.069, 7.73, 17.61], [-2.433, 4.567, 18.13], [-2.367, 1.606, 17.849], [-2.941, -1.722, 17.826], [-5.127, 6.491, 17.774], [-5.158, 3.231, 17.522], [-5.481, 0.188, 18.107], [-5.243, -3.0, 17.825], [-7.724, 4.691, 18.12], [-8.207, 2.054, 17.898], [-6.098, -1.488, 19.18], [-6.528, -4.419, 19.048], [-8.865, 3.419, 19.386], [-8.917, 0.326, 19.09], [-8.839, -2.759, 19.01], [-0.814, 1.377, 19.269], [-3.13, 9.154, 18.966], [-3.267, 6.311, 18.966], [-3.574, 2.952, 18.992], [-3.478, 0.039, 19.04], [-3.711, -3.09, 19.314], [-5.79, 4.763, 19.023], [-6.277, 1.891, 18.995], [-1.603, 5.826, 20.208], [-1.762, 3.092, 20.253], [-1.809, -0.276, 20.413], [-3.928, 7.832, 20.492], [-4.0, 4.669, 20.243], [-4.604, 1.353, 20.297], [-4.312, -1.323, 20.498], [-6.891, 6.057, 20.37], [-6.886, 3.454, 20.411], [-7.095, 0.188, 20.159], [-7.2, -2.938, 20.61], [-7.36, -5.576, 20.658], [-9.994, 1.88, 20.501]]}}, {"contact_face": "(111)", "contact_strains_percent": [0.1, 0.1], "area_angstrom2": 105.4, "formula": "Cd48Mo68N65S56", "electron_barrier_eV": 0.13, "hole_barrier_eV": 2.04, "interface_energy_J_per_m2": 0.64, "rough_electron_barrier_at_the_opposite_face_eV": -0.1, "k_mesh": [4, 4, 1], "largest_force_eV_per_angstrom": 0.282, "relaxation_settled": false, "thickest_mixed_layer_angstrom": 0.0, "contact_atoms": 133, "contact_atoms_over_3.6_angstrom_from_the_semiconductors": 91, "structure_from_the_learned_potential": {"lattice_angstrom": [[-2.085, 10.835, 0.0], [-8.341, -7.223, 0.0], [1.197, 2.862, 39.316]], "species": ["Mo", "Mo", "Mo", "Mo", "Mo", "Mo", "Mo", "Mo", "Mo", "Mo", "Mo", "Mo", "Mo", "N", "N", "N", "N", "N", "N", "N", "N", "N", "N", "N", "N", "Mo", "Mo", "Mo", "Mo", "Mo", "Mo", "Mo", "N", "S", "S", "S", "S", "S", "S", "S", "Cd", "Cd", "Cd", "Cd", "Cd", "Cd", "S", "S", "S", "S", "S", "S", "S", "Cd", "Cd", "Cd", "Cd", "Cd", "Cd", "Cd", "S", "S", "S", "S", "S", "S", "S", "Cd", "Cd", "Cd", "Cd", "Cd", "Cd", "Cd", "S", "S", "S", "S", "S", "S", "S", "Cd", "Cd", "Cd", "Cd", "Cd", "Cd", "Cd", "S", "S", "S", "S", "S", "S", "S", "Cd", "Cd", "Cd", "Cd", "Cd", "Cd", "Cd", "S", "S", "S", "S", "S", "S", "S", "Cd", "Cd", "Cd", "Cd", "Cd", "Cd", "Cd", "S", "S", "S", "S", "S", "S", "S", "Cd", "Cd", "Cd", "Cd", "Cd", "Cd", "Cd", "S", "S", "S", "S", "S", "S", "S", "N", "Mo", "Mo", "Mo", "Mo", "Mo", "Mo", "Mo", "Mo", "Mo", "N", "N", "N", "N", "N", "N", "N", "N", "N", "N", "N", "N", "Mo", "Mo", "Mo", "Mo", "Mo", "Mo", "Mo", "Mo", "Mo", "Mo", "Mo", "Mo", "Mo", "N", "N", "N", "N", "N", "N", "N", "N", "N", "N", "N", "N", "N", "Mo", "Mo", "Mo", "Mo", "Mo", "Mo", "Mo", "Mo", "Mo", "Mo", "Mo", "Mo", "Mo", "N", "N", "N", "N", "N", "N", "N", "N", "N", "N", "N", "N", "N", "Mo", "Mo", "Mo", "Mo", "Mo", "Mo", "Mo", "Mo", "Mo", "Mo", "Mo", "Mo", "Mo", "N", "N", "N", "N", "N", "N", "N", "N", "N", "N", "N", "N", "N"], "cartesian_positions_angstrom": [[-2.721, 8.493, -16.586], [-1.602, 0.532, -16.464], [-4.35, 6.237, -16.602], [-3.43, -2.063, -16.586], [-5.358, -4.613, -16.433], [-7.726, 1.033, -16.504], [-4.941, 0.821, -16.25], [-1.176, 5.582, -16.44], [-0.189, 2.865, -16.378], [-2.898, 3.465, -16.28], [-6.19, 3.778, -16.354], [-9.329, 3.953, -16.289], [-6.652, -1.507, -16.411], [-1.185, 7.463, -15.482], [-6.931, -5.369, -15.156], [-7.8, 2.88, -15.44], [-4.64, 2.673, -15.311], [-3.307, -0.257, -15.338], [-5.12, -2.763, -15.41], [-2.961, 5.151, -15.326], [-1.612, 2.224, -15.148], [-0.393, -0.666, -15.293], [-5.852, 5.412, -15.316], [-7.99, -2.593, -15.102], [-6.574, 0.195, -14.919], [-3.211, 1.498, -14.339], [-6.519, -3.816, -14.136], [-6.343, 2.091, -14.335], [-2.747, 6.824, -14.34], [-1.972, -1.54, -14.37], [-8.232, -0.813, -14.276], [-5.789, 7.098, -14.346], [-4.171, 7.707, -13.156], [-4.7, 2.225, -12.46], [-8.275, -4.593, -12.557], [-1.55, 5.841, -12.527], [-8.241, 2.219, -12.46], [-6.39, -1.468, -12.382], [-2.185, -0.002, -12.517], [-6.896, 6.171, -12.402], [-8.033, -6.928, -11.722], [-4.496, -0.112, -11.373], [-6.527, 3.829, -11.439], [-4.237, 7.376, -11.114], [-8.25, 0.038, -11.182], [-6.86, -3.517, -10.905], [-2.087, 3.57, -9.116], [-8.3, -7.227, -9.121], [-4.159, -0.008, -8.902], [-6.242, 3.617, -8.961], [-4.131, 7.205, -8.758], [-8.353, 0.023, -8.744], [-6.307, -3.618, -8.567], [-2.006, -1.116, -8.047], [-4.064, 2.473, -8.071], [-6.265, 5.96, -8.017], [-8.546, -4.877, -8.027], [-2.011, 5.776, -8.019], [-8.369, 2.5, -8.035], [-6.22, -1.138, -7.991], [-8.341, -4.816, -5.5], [-2.085, 6.019, -5.5], [-6.256, -1.204, -5.5], [-8.341, 2.408, -5.5], [-2.085, -1.204, -5.5], [-4.17, 2.408, -5.5], [-6.256, 6.019, -5.5], [-6.256, -3.612, -4.666], [-8.341, 0.0, -4.666], [-4.17, 0.0, -4.666], [-6.256, 3.612, -4.666], [0.0, 0.0, -4.666], [-2.085, 3.612, -4.666], [-4.17, 7.223, -4.666], [-6.256, -3.612, -2.112], [-8.341, 0.0, -2.112], [-4.17, 0.0, -2.112], [-6.256, 3.612, -2.112], [0.0, 0.0, -2.112], [-2.085, 3.612, -2.112], [-4.17, 7.223, -2.112], [-8.341, -4.816, -1.277], [-2.085, 6.019, -1.277], [-6.256, -1.204, -1.277], [-8.341, 2.408, -1.277], [-2.085, -1.204, -1.277], [-4.17, 2.408, -1.277], [-6.256, 6.019, -1.277], [-8.341, -4.816, 1.277], [-2.085, 6.019, 1.277], [-6.256, -1.204, 1.277], [-8.341, 2.408, 1.277], [-2.085, -1.204, 1.277], [-4.17, 2.408, 1.277], [-6.256, 6.019, 1.277], [-6.256, -3.612, 2.112], [-8.341, 0.0, 2.112], [-4.17, 0.0, 2.112], [-6.256, 3.612, 2.112], [0.0, 0.0, 2.112], [-2.085, 3.612, 2.112], [-4.17, 7.223, 2.112], [-6.256, -3.612, 4.666], [-8.341, 0.0, 4.666], [-4.17, 0.0, 4.666], [-6.256, 3.612, 4.666], [0.0, 0.0, 4.666], [-2.085, 3.612, 4.666], [-4.17, 7.223, 4.666], [-8.341, -4.816, 5.5], [-2.085, 6.019, 5.5], [-6.256, -1.204, 5.5], [-8.341, 2.408, 5.5], [-2.085, -1.204, 5.5], [-4.17, 2.408, 5.5], [-6.256, 6.019, 5.5], [-2.098, 6.022, 8.002], [-8.366, -4.797, 8.035], [-6.262, -1.186, 8.056], [-8.353, 2.334, 8.056], [-1.937, -1.176, 8.065], [-6.3, 6.081, 8.12], [-4.209, 2.306, 8.129], [-2.142, 3.608, 8.666], [-4.159, 7.245, 8.808], [-4.097, -0.157, 8.866], [-6.293, 3.611, 8.757], [-8.38, -0.056, 8.94], [-6.34, -3.553, 8.939], [-10.298, 3.684, 8.94], [-3.996, -1.379, 11.235], [-2.058, 4.182, 11.264], [-6.638, 3.773, 11.298], [-3.478, 7.176, 11.358], [-7.0, -3.462, 11.435], [-8.217, -0.28, 11.44], [-10.095, 4.006, 11.454], [-3.874, 1.821, 12.175], [-8.66, -2.318, 12.766], [-4.894, 8.316, 12.949], [-5.271, 2.931, 13.004], [-2.27, 2.577, 13.058], [-8.34, 3.313, 12.936], [-3.159, 5.374, 13.052], [-1.565, 7.512, 13.048], [-3.857, 0.08, 13.08], [-7.526, -5.102, 13.022], [-4.24, -3.458, 13.832], [-9.829, 2.229, 13.858], [-4.919, 4.705, 14.0], [-0.757, 1.604, 14.208], [-6.854, 2.161, 14.136], [-5.421, -0.591, 14.083], [-8.465, -0.615, 14.162], [-1.857, 4.252, 14.236], [-8.118, 4.847, 14.162], [-3.429, 7.222, 14.216], [-7.469, -3.28, 14.242], [-2.487, -1.004, 14.237], [-5.679, -4.058, 15.084], [-6.787, -1.539, 15.078], [-6.335, 3.806, 15.317], [-8.573, 1.289, 15.294], [-9.646, 3.875, 15.334], [-3.666, 3.463, 15.267], [-1.828, 6.168, 15.237], [-5.29, 1.243, 15.218], [-4.136, -1.851, 15.301], [-2.902, 8.998, 15.384], [-5.08, 6.494, 15.324], [-2.436, 0.934, 15.274], [-8.921, -3.996, 15.636], [-1.761, 7.683, 16.71], [-1.013, -0.104, 16.612], [-4.611, 8.246, 16.596], [-6.719, 5.593, 16.485], [-8.028, 3.084, 16.568], [-2.405, 2.45, 16.741], [-4.027, -0.05, 16.511], [-5.771, -2.558, 16.637], [-7.362, -5.178, 16.534], [-3.394, 5.287, 16.612], [-5.147, 2.84, 16.738], [-6.894, 0.254, 16.375], [-8.758, -2.045, 16.593], [-2.592, -0.786, 17.975], [-3.912, 1.479, 17.936], [-5.638, -0.727, 17.891], [-7.483, -3.347, 17.72], [-0.713, 1.748, 17.772], [-5.103, 4.722, 17.808], [-6.742, 1.769, 17.893], [-8.363, -0.272, 17.822], [-1.864, 4.19, 17.834], [-3.983, -3.66, 17.7], [-8.026, 4.848, 18.002], [-9.839, 2.406, 17.518], [-3.383, 7.101, 17.985], [-3.035, 9.081, 18.954], [-2.291, 0.921, 19.223], [-4.108, -1.869, 18.966], [-5.79, -4.03, 19.0], [-9.841, 4.05, 18.991], [-3.729, 3.765, 19.081], [-5.348, 1.484, 19.42], [-7.329, -1.634, 19.068], [-8.792, -4.058, 19.27], [-4.955, 6.308, 19.284], [-6.552, 3.664, 19.002], [-8.514, 1.45, 19.102], [-1.74, 6.071, 18.911], [-4.102, -0.017, 20.12], [-5.275, 3.081, 20.628], [-6.925, 0.252, 20.117], [-8.986, -2.284, 20.314], [-2.242, 2.901, 20.312], [-6.629, 5.497, 20.294], [-8.253, 3.332, 20.235], [-1.925, 7.775, 20.164], [-3.233, 5.434, 20.396], [-5.7, -2.197, 20.238], [-7.192, -5.091, 20.171], [-0.884, -0.155, 20.589], [-4.575, 8.154, 20.17], [-2.69, -0.919, 21.483], [-3.754, 1.911, 21.593], [-5.593, -0.521, 21.684], [-7.244, -3.131, 21.462], [-0.724, 1.75, 21.485], [-4.956, 4.922, 21.68], [-6.942, 2.051, 21.494], [-8.583, -0.457, 21.472], [-2.107, 4.371, 21.825], [-4.269, -3.418, 21.449], [-8.128, 4.894, 21.714], [-9.735, 2.268, 21.496], [-3.292, 7.203, 21.666]]}, "structure_relaxed_in_r2scan": {"lattice_angstrom": [[-2.085, 10.835, 0.0], [-8.341, -7.223, 0.0], [1.114, 2.989, 39.374]], "species": ["Mo", "Mo", "Mo", "Mo", "Mo", "Mo", "Mo", "Mo", "Mo", "Mo", "Mo", "Mo", "Mo", "N", "N", "N", "N", "N", "N", "N", "N", "N", "N", "N", "N", "Mo", "Mo", "Mo", "Mo", "Mo", "Mo", "Mo", "N", "S", "S", "S", "S", "S", "S", "S", "Cd", "Cd", "Cd", "Cd", "Cd", "Cd", "S", "S", "S", "S", "S", "S", "S", "Cd", "Cd", "Cd", "Cd", "Cd", "Cd", "Cd", "S", "S", "S", "S", "S", "S", "S", "Cd", "Cd", "Cd", "Cd", "Cd", "Cd", "Cd", "S", "S", "S", "S", "S", "S", "S", "Cd", "Cd", "Cd", "Cd", "Cd", "Cd", "Cd", "S", "S", "S", "S", "S", "S", "S", "Cd", "Cd", "Cd", "Cd", "Cd", "Cd", "Cd", "S", "S", "S", "S", "S", "S", "S", "Cd", "Cd", "Cd", "Cd", "Cd", "Cd", "Cd", "S", "S", "S", "S", "S", "S", "S", "Cd", "Cd", "Cd", "Cd", "Cd", "Cd", "Cd", "S", "S", "S", "S", "S", "S", "S", "N", "Mo", "Mo", "Mo", "Mo", "Mo", "Mo", "Mo", "Mo", "Mo", "N", "N", "N", "N", "N", "N", "N", "N", "N", "N", "N", "N", "Mo", "Mo", "Mo", "Mo", "Mo", "Mo", "Mo", "Mo", "Mo", "Mo", "Mo", "Mo", "Mo", "N", "N", "N", "N", "N", "N", "N", "N", "N", "N", "N", "N", "N", "Mo", "Mo", "Mo", "Mo", "Mo", "Mo", "Mo", "Mo", "Mo", "Mo", "Mo", "Mo", "Mo", "N", "N", "N", "N", "N", "N", "N", "N", "N", "N", "N", "N", "N", "Mo", "Mo", "Mo", "Mo", "Mo", "Mo", "Mo", "Mo", "Mo", "Mo", "Mo", "Mo", "Mo", "N", "N", "N", "N", "N", "N", "N", "N", "N", "N", "N", "N", "N"], "cartesian_positions_angstrom": [[-2.593, 8.267, -16.649], [-1.695, 0.41, -16.412], [-4.243, 5.93, -16.756], [-3.29, -2.269, -16.619], [-5.425, -4.758, -16.58], [-7.576, 0.787, -16.718], [-4.989, 0.583, -16.483], [-0.98, 5.39, -16.492], [0.341, 2.655, -16.564], [-2.824, 3.222, -16.264], [-5.973, 3.563, -16.405], [-9.375, 3.59, -16.227], [-6.613, -1.698, -16.441], [-1.001, 7.27, -15.565], [-6.743, -5.701, -15.198], [-7.633, 2.642, -15.575], [-4.452, 2.234, -15.343], [-3.363, -0.399, -15.379], [-5.024, -2.998, -15.501], [-2.821, 4.913, -15.338], [-1.31, 2.136, -15.399], [-0.326, -0.854, -15.23], [-5.84, 5.169, -15.387], [-7.775, -2.83, -15.16], [-6.662, 0.019, -15.004], [-2.84, 1.342, -14.359], [-6.393, -4.094, -14.221], [-6.223, 1.868, -14.452], [-2.548, 6.563, -14.48], [-1.94, -1.534, -14.462], [-8.219, -1.102, -14.25], [-5.728, 6.81, -14.465], [-4.093, 7.54, -13.41], [-4.655, 2.281, -12.546], [-8.213, -4.75, -12.623], [-1.518, 5.794, -12.46], [-8.243, 2.205, -12.498], [-6.389, -1.451, -12.314], [-2.179, -0.206, -12.414], [-6.805, 6.106, -12.378], [-8.036, -7.048, -11.681], [-4.522, 0.009, -11.375], [-6.499, 3.728, -11.441], [-4.166, 7.31, -11.325], [-8.247, 0.076, -11.174], [-6.833, -3.573, -10.985], [-2.096, 3.582, -9.099], [-8.309, -7.221, -9.057], [-4.184, 0.0, -8.876], [-6.246, 3.622, -8.924], [-4.139, 7.221, -8.903], [-8.361, 0.023, -8.715], [-6.316, -3.633, -8.61], [-2.03, -1.154, -8.079], [-4.079, 2.467, -8.082], [-6.239, 5.996, -8.047], [-8.538, -4.858, -8.04], [-2.066, 5.825, -8.053], [-8.363, 2.495, -8.035], [-6.24, -1.169, -8.005], [-8.341, -4.816, -5.5], [-2.085, 6.019, -5.5], [-6.256, -1.204, -5.5], [-8.341, 2.408, -5.5], [-2.085, -1.204, -5.5], [-4.17, 2.408, -5.5], [-6.256, 6.019, -5.5], [-6.256, -3.612, -4.666], [-8.341, 0.0, -4.666], [-4.17, 0.0, -4.666], [-6.256, 3.612, -4.666], [0.0, 0.0, -4.666], [-2.085, 3.612, -4.666], [-4.17, 7.223, -4.666], [-6.256, -3.612, -2.112], [-8.341, 0.0, -2.112], [-4.17, 0.0, -2.112], [-6.256, 3.612, -2.112], [0.0, 0.0, -2.112], [-2.085, 3.612, -2.112], [-4.17, 7.223, -2.112], [-8.341, -4.816, -1.277], [-2.085, 6.019, -1.277], [-6.256, -1.204, -1.277], [-8.341, 2.408, -1.277], [-2.085, -1.204, -1.277], [-4.17, 2.408, -1.277], [-6.256, 6.019, -1.277], [-8.341, -4.816, 1.277], [-2.085, 6.019, 1.277], [-6.256, -1.204, 1.277], [-8.341, 2.408, 1.277], [-2.085, -1.204, 1.277], [-4.17, 2.408, 1.277], [-6.256, 6.019, 1.277], [-6.256, -3.612, 2.112], [-8.341, 0.0, 2.112], [-4.17, 0.0, 2.112], [-6.256, 3.612, 2.112], [0.0, 0.0, 2.112], [-2.085, 3.612, 2.112], [-4.17, 7.223, 2.112], [-6.256, -3.612, 4.666], [-8.341, 0.0, 4.666], [-4.17, 0.0, 4.666], [-6.256, 3.612, 4.666], [0.0, 0.0, 4.666], [-2.085, 3.612, 4.666], [-4.17, 7.223, 4.666], [-8.341, -4.816, 5.5], [-2.085, 6.019, 5.5], [-6.256, -1.204, 5.5], [-8.341, 2.408, 5.5], [-2.085, -1.204, 5.5], [-4.17, 2.408, 5.5], [-6.256, 6.019, 5.5], [-2.108, 6.025, 7.997], [-8.359, -4.786, 8.026], [-6.26, -1.188, 8.046], [-8.377, 2.374, 8.04], [-1.944, -1.173, 8.047], [-6.293, 6.072, 8.095], [-4.194, 2.315, 8.107], [-2.125, 3.614, 8.735], [-4.172, 7.26, 8.84], [-4.101, -0.14, 8.873], [-6.281, 3.611, 8.768], [-8.384, -0.027, 8.924], [-6.322, -3.562, 8.965], [-10.319, 3.704, 9.008], [-3.925, -1.35, 11.228], [-1.997, 4.13, 11.296], [-6.712, 3.517, 11.27], [-3.551, 7.104, 11.366], [-6.867, -3.512, 11.461], [-8.157, -0.306, 11.408], [-10.454, 4.013, 11.524], [-3.832, 1.764, 12.206], [-8.546, -2.362, 12.735], [-4.908, 8.296, 12.974], [-5.228, 2.866, 13.013], [-2.233, 2.517, 13.089], [-8.547, 3.379, 12.86], [-3.148, 5.282, 13.088], [-1.523, 7.45, 13.017], [-3.843, -0.003, 13.19], [-7.521, -5.15, 13.041], [-4.202, -3.473, 13.854], [-9.848, 2.201, 13.855], [-4.915, 4.682, 13.995], [-0.81, 1.61, 14.321], [-6.914, 2.122, 14.064], [-5.382, -0.68, 14.059], [-8.418, -0.686, 14.112], [-1.854, 4.194, 14.303], [-8.054, 4.842, 14.161], [-3.376, 7.192, 14.223], [-7.424, -3.299, 14.225], [-2.463, -1.016, 14.278], [-5.648, -4.045, 15.084], [-6.739, -1.537, 15.085], [-6.336, 3.742, 15.215], [-8.602, 1.255, 15.195], [-9.588, 3.93, 15.325], [-3.62, 3.472, 15.28], [-1.768, 6.162, 15.17], [-5.389, 1.247, 15.228], [-4.088, -1.898, 15.334], [-2.825, 8.999, 15.4], [-4.989, 6.486, 15.393], [-2.493, 0.904, 15.474], [-8.86, -3.963, 15.638], [-1.699, 7.678, 16.681], [-0.941, -0.118, 16.628], [-4.596, 8.246, 16.631], [-6.677, 5.554, 16.51], [-8.028, 3.142, 16.601], [-2.315, 2.602, 16.78], [-4.153, -0.097, 16.568], [-5.685, -2.539, 16.686], [-7.29, -5.136, 16.533], [-3.306, 5.302, 16.59], [-5.168, 2.747, 16.71], [-6.881, 0.12, 16.479], [-8.612, -2.015, 16.604], [-2.587, -0.7, 17.852], [-3.727, 1.547, 17.845], [-5.624, -0.748, 18.024], [-7.42, -3.356, 17.726], [-0.621, 1.775, 17.751], [-4.976, 4.732, 17.616], [-6.812, 1.831, 17.85], [-8.319, -0.292, 17.871], [-1.711, 4.279, 17.782], [-3.948, -3.693, 17.709], [-7.996, 4.809, 18.016], [-9.795, 2.404, 17.487], [-3.376, 7.19, 18.013], [-3.057, 9.061, 18.972], [-2.173, 0.917, 19.184], [-4.033, -1.878, 18.995], [-5.754, -4.07, 19.028], [-9.786, 4.042, 18.994], [-3.657, 3.611, 18.988], [-5.325, 1.213, 19.249], [-7.267, -1.641, 19.159], [-8.77, -4.021, 19.24], [-4.846, 6.202, 19.187], [-6.501, 3.667, 19.054], [-8.551, 1.446, 19.111], [-1.777, 6.075, 18.921], [-3.885, -0.056, 20.032], [-4.978, 2.927, 20.543], [-7.02, 0.314, 20.033], [-9.001, -2.296, 20.34], [-2.24, 2.818, 20.383], [-6.632, 5.491, 20.221], [-8.216, 3.336, 20.226], [-1.93, 7.756, 20.188], [-3.206, 5.278, 20.329], [-5.639, -2.32, 20.423], [-7.174, -5.108, 20.186], [-0.844, -0.202, 20.612], [-4.534, 8.051, 20.238], [-2.602, -0.99, 21.518], [-3.703, 1.748, 21.654], [-5.488, -0.481, 21.566], [-7.237, -3.289, 21.551], [-0.641, 1.679, 21.502], [-5.001, 4.813, 21.508], [-6.854, 2.012, 21.424], [-8.524, -0.531, 21.528], [-2.086, 4.35, 21.823], [-4.111, -3.507, 21.389], [-8.046, 4.928, 21.694], [-9.706, 2.21, 21.553], [-3.248, 6.949, 21.645]]}}, {"contact_face": "(111)", "contact_strains_percent": [3.1, 3.1], "area_angstrom2": 60.2, "formula": "Cd28Mo41N41S33", "electron_barrier_eV": 0.4, "hole_barrier_eV": 1.77, "interface_energy_J_per_m2": 0.47, "rough_electron_barrier_at_the_opposite_face_eV": 1.04, "depth_of_the_deepest_atom_whose_bonding_differs_from_the_bulks_angstrom": 3.4, "k_mesh": [4, 4, 1], "largest_force_eV_per_angstrom": 0.133, "relaxation_settled": false, "thickest_mixed_layer_angstrom": 0.0, "contact_atoms": 82, "contact_atoms_over_3.6_angstrom_from_the_semiconductors": 62, "structure_from_the_learned_potential": {"lattice_angstrom": [[8.341, 0.0, 0.0], [-4.17, 7.223, 0.0], [3.262, -0.7, 40.831]], "species": ["N", "N", "N", "N", "N", "N", "N", "Mo", "Mo", "Mo", "Mo", "Mo", "Mo", "N", "N", "N", "N", "N", "N", "N", "Mo", "Mo", "Cd", "S", "S", "S", "S", "Cd", "Cd", "Cd", "S", "S", "S", "S", "Cd", "Cd", "Cd", "Cd", "S", "S", "S", "S", "Cd", "Cd", "Cd", "Cd", "S", "S", "S", "S", "Cd", "Cd", "Cd", "Cd", "S", "S", "S", "S", "Cd", "Cd", "Cd", "Cd", "S", "S", "S", "S", "Cd", "Cd", "Cd", "Cd", "S", "S", "S", "S", "Cd", "Cd", "Cd", "Cd", "S", "S", "S", "S", "S", "Mo", "Mo", "Mo", "Mo", "Mo", "N", "N", "N", "N", "N", "N", "Mo", "Mo", "Mo", "Mo", "Mo", "Mo", "Mo", "N", "N", "N", "N", "N", "N", "N", "Mo", "Mo", "Mo", "Mo", "Mo", "Mo", "Mo", "N", "N", "N", "N", "N", "N", "N", "Mo", "Mo", "Mo", "Mo", "Mo", "Mo", "Mo", "N", "N", "N", "N", "N", "N", "N", "Mo", "Mo", "Mo", "Mo", "Mo", "Mo", "Mo"], "cartesian_positions_angstrom": [[1.144, 3.916, -17.466], [0.704, 0.914, -17.455], [6.465, 2.912, -17.435], [4.344, 4.882, -17.314], [-1.026, 5.932, -17.457], [1.733, 6.782, -17.497], [3.628, 1.5, -17.443], [2.883, 3.518, -16.294], [3.509, 6.701, -16.351], [2.179, 0.204, -16.164], [5.267, 1.809, -16.121], [-2.067, 4.64, -16.142], [0.405, 5.709, -15.949], [7.117, 1.173, -15.2], [1.733, 2.081, -15.167], [2.453, 5.222, -15.264], [4.195, 0.133, -15.163], [4.778, 3.35, -15.102], [-3.1, 6.233, -15.086], [-0.492, 4.131, -15.003], [0.028, 2.384, -14.562], [4.181, 4.936, -14.114], [-0.03, 7.27, -12.75], [2.346, 5.984, -12.382], [-2.252, 5.819, -12.319], [4.07, 2.634, -12.33], [0.009, 2.378, -12.201], [6.176, 3.518, -11.244], [2.063, 3.723, -11.24], [-4.082, 7.177, -11.203], [-0.007, 7.23, -9.191], [6.232, 3.602, -8.767], [2.078, 3.646, -8.767], [4.183, 7.208, -8.737], [4.142, 2.259, -8.07], [-1.938, 6.078, -8.067], [1.942, 6.122, -8.06], [-0.004, 2.413, -8.031], [2.085, 6.019, -5.5], [4.17, 2.408, -5.5], [-2.085, 6.019, -5.5], [0.0, 2.408, -5.5], [0.0, 0.0, -4.666], [-2.085, 3.612, -4.666], [4.17, 0.0, -4.666], [2.085, 3.612, -4.666], [0.0, 0.0, -2.112], [-2.085, 3.612, -2.112], [4.17, 0.0, -2.112], [2.085, 3.612, -2.112], [2.085, 6.019, -1.277], [4.17, 2.408, -1.277], [-2.085, 6.019, -1.277], [0.0, 2.408, -1.277], [2.085, 6.019, 1.277], [4.17, 2.408, 1.277], [-2.085, 6.019, 1.277], [0.0, 2.408, 1.277], [0.0, 0.0, 2.112], [-2.085, 3.612, 2.112], [4.17, 0.0, 2.112], [2.085, 3.612, 2.112], [0.0, 0.0, 4.666], [-2.085, 3.612, 4.666], [4.17, 0.0, 4.666], [2.085, 3.612, 4.666], [2.085, 6.019, 5.5], [4.17, 2.408, 5.5], [-2.085, 6.019, 5.5], [0.0, 2.408, 5.5], [2.137, 5.92, 8.003], [4.226, 2.264, 8.044], [-2.043, 6.121, 8.061], [-0.042, 2.459, 8.14], [8.321, 0.01, 8.751], [6.154, 3.702, 8.828], [2.182, 3.536, 8.843], [0.141, 7.069, 9.054], [3.308, 6.77, 11.263], [5.604, 4.572, 11.278], [0.133, 5.557, 11.272], [2.421, 3.292, 11.353], [5.045, 1.486, 11.324], [2.026, 5.108, 12.784], [4.351, 3.298, 12.784], [-3.43, 6.15, 12.901], [-0.366, 7.24, 12.936], [6.771, 1.159, 13.017], [0.903, 3.812, 13.968], [6.241, 2.923, 13.942], [3.158, 1.816, 13.902], [0.207, 0.804, 13.95], [-1.602, 5.836, 13.892], [1.528, 6.927, 13.862], [1.974, 0.392, 14.775], [-0.329, 2.602, 15.02], [4.993, 1.48, 14.852], [0.225, 5.544, 14.822], [2.716, 3.577, 15.023], [5.43, 4.562, 15.03], [3.309, 6.392, 15.065], [4.562, 3.002, 16.328], [-0.996, 4.423, 16.24], [-3.236, 6.327, 16.349], [6.744, 0.919, 16.273], [1.893, 5.173, 16.276], [-0.411, 7.311, 16.143], [1.547, 2.017, 16.345], [-1.439, 6.071, 17.587], [1.169, 6.912, 17.477], [3.324, 1.602, 17.564], [0.664, 3.667, 17.353], [0.113, 0.703, 17.602], [6.521, 2.785, 17.384], [3.808, 4.814, 17.137], [5.546, 4.52, 18.558], [0.406, 5.448, 18.741], [1.937, 0.53, 18.792], [-0.174, 2.379, 18.861], [3.083, 6.385, 18.554], [5.31, 1.455, 18.623], [2.649, 3.521, 18.488], [-0.293, 7.277, 19.659], [7.034, 0.854, 19.865], [4.302, 2.907, 19.721], [2.129, 5.02, 20.046], [1.697, 2.406, 20.017], [-1.004, 4.154, 19.525], [-3.489, 6.382, 19.803], [-1.605, 5.941, 20.894], [1.384, 6.835, 21.023], [3.334, 1.621, 21.11], [0.697, 3.885, 21.144], [0.418, 0.836, 21.136], [6.248, 2.737, 20.829], [4.066, 4.683, 20.969], [5.228, 1.637, 22.36], [-0.529, 2.458, 22.392], [5.799, 4.308, 22.26], [3.315, 6.484, 21.955], [2.619, 3.469, 22.172], [-0.097, 5.704, 22.312], [2.138, 0.321, 22.394]]}, "structure_relaxed_in_r2scan": {"lattice_angstrom": [[8.341, 0.0, 0.0], [-4.17, 7.223, 0.0], [3.764, -0.76, 40.973]], "species": ["N", "N", "N", "N", "N", "N", "N", "Mo", "Mo", "Mo", "Mo", "Mo", "Mo", "N", "N", "N", "N", "N", "N", "N", "Mo", "Mo", "Cd", "S", "S", "S", "S", "Cd", "Cd", "Cd", "S", "S", "S", "S", "Cd", "Cd", "Cd", "Cd", "S", "S", "S", "S", "Cd", "Cd", "Cd", "Cd", "S", "S", "S", "S", "Cd", "Cd", "Cd", "Cd", "S", "S", "S", "S", "Cd", "Cd", "Cd", "Cd", "S", "S", "S", "S", "Cd", "Cd", "Cd", "Cd", "S", "S", "S", "S", "Cd", "Cd", "Cd", "Cd", "S", "S", "S", "S", "S", "Mo", "Mo", "Mo", "Mo", "Mo", "N", "N", "N", "N", "N", "N", "Mo", "Mo", "Mo", "Mo", "Mo", "Mo", "Mo", "N", "N", "N", "N", "N", "N", "N", "Mo", "Mo", "Mo", "Mo", "Mo", "Mo", "Mo", "N", "N", "N", "N", "N", "N", "N", "Mo", "Mo", "Mo", "Mo", "Mo", "Mo", "Mo", "N", "N", "N", "N", "N", "N", "N", "Mo", "Mo", "Mo", "Mo", "Mo", "Mo", "Mo"], "cartesian_positions_angstrom": [[0.912, 3.826, -17.531], [0.456, 0.71, -17.452], [6.189, 2.744, -17.495], [4.044, 4.734, -17.44], [-1.409, 5.753, -17.618], [1.402, 6.665, -17.506], [3.338, 1.395, -17.457], [2.78, 3.289, -16.375], [3.285, 6.645, -16.357], [2.168, 0.005, -16.113], [5.465, 1.192, -16.267], [-2.378, 4.441, -16.197], [0.032, 5.54, -16.157], [7.076, 1.039, -15.142], [1.671, 1.93, -15.192], [2.444, 4.997, -15.181], [3.983, -0.059, -15.135], [4.623, 3.146, -15.254], [-3.308, 6.103, -15.14], [-0.707, 4.0, -15.111], [-0.023, 2.33, -14.613], [4.025, 4.714, -14.19], [0.007, 7.268, -12.832], [2.363, 5.984, -12.412], [-2.216, 5.863, -12.395], [4.064, 2.755, -12.418], [0.013, 2.392, -12.223], [6.221, 3.605, -11.283], [2.029, 3.753, -11.237], [-4.045, 7.187, -11.256], [-0.002, 7.237, -9.162], [6.233, 3.605, -8.793], [2.076, 3.643, -8.762], [4.186, 7.21, -8.77], [4.149, 2.276, -8.068], [-1.952, 6.08, -8.069], [1.962, 6.123, -8.063], [-0.012, 2.407, -8.032], [2.085, 6.019, -5.5], [4.17, 2.408, -5.5], [-2.085, 6.019, -5.5], [0.0, 2.408, -5.5], [0.0, 0.0, -4.666], [-2.085, 3.612, -4.666], [4.17, 0.0, -4.666], [2.085, 3.612, -4.666], [0.0, 0.0, -2.112], [-2.085, 3.612, -2.112], [4.17, 0.0, -2.112], [2.085, 3.612, -2.112], [2.085, 6.019, -1.277], [4.17, 2.408, -1.277], [-2.085, 6.019, -1.277], [0.0, 2.408, -1.277], [2.085, 6.019, 1.277], [4.17, 2.408, 1.277], [-2.085, 6.019, 1.277], [0.0, 2.408, 1.277], [0.0, 0.0, 2.112], [-2.085, 3.612, 2.112], [4.17, 0.0, 2.112], [2.085, 3.612, 2.112], [0.0, 0.0, 4.666], [-2.085, 3.612, 4.666], [4.17, 0.0, 4.666], [2.085, 3.612, 4.666], [2.085, 6.019, 5.5], [4.17, 2.408, 5.5], [-2.085, 6.019, 5.5], [0.0, 2.408, 5.5], [2.123, 5.88, 8.016], [4.235, 2.322, 8.015], [-2.103, 6.102, 8.067], [-0.008, 2.421, 8.151], [8.265, -0.009, 8.864], [6.223, 3.676, 8.856], [2.197, 3.514, 8.994], [0.088, 7.098, 8.85], [3.402, 6.579, 11.381], [5.698, 4.339, 11.332], [0.156, 5.323, 11.183], [2.436, 3.103, 11.471], [4.92, 1.256, 11.187], [1.845, 5.043, 12.754], [4.488, 2.993, 12.826], [-3.212, 5.988, 12.987], [-0.375, 7.008, 12.826], [6.543, 1.054, 12.831], [0.918, 3.675, 14.024], [6.455, 2.687, 14.07], [3.293, 1.634, 13.973], [0.322, 0.58, 14.041], [-1.405, 5.569, 13.984], [1.959, 6.725, 14.102], [2.166, 0.149, 14.748], [-0.057, 2.382, 15.19], [5.115, 1.265, 14.801], [0.457, 5.45, 14.783], [2.812, 3.383, 15.101], [5.623, 4.313, 15.014], [3.539, 6.421, 15.342], [4.693, 2.784, 16.333], [-0.753, 4.235, 16.297], [-2.934, 6.059, 16.391], [6.904, 0.885, 16.454], [2.102, 5.06, 16.334], [-0.173, 7.09, 16.186], [1.721, 1.826, 16.381], [-1.201, 5.894, 17.62], [1.398, 6.778, 17.561], [3.545, 1.311, 17.594], [0.861, 3.477, 17.38], [0.296, 0.32, 17.614], [6.673, 2.71, 17.441], [4.006, 4.595, 17.119], [5.755, 4.361, 18.641], [0.572, 5.266, 18.797], [2.173, 0.29, 18.847], [-0.001, 2.123, 18.772], [3.263, 6.125, 18.692], [5.382, 1.327, 18.749], [2.897, 3.309, 18.55], [-0.078, 7.043, 19.684], [7.204, 0.649, 19.9], [4.414, 2.861, 19.966], [2.309, 4.736, 20.082], [1.892, 2.132, 20.029], [-0.796, 3.908, 19.555], [-3.322, 6.207, 19.896], [-1.386, 5.671, 20.978], [1.592, 6.61, 21.095], [3.515, 1.372, 21.176], [0.918, 3.593, 21.186], [0.598, 0.648, 21.16], [6.472, 2.545, 20.89], [4.25, 4.604, 21.062], [5.464, 1.425, 22.478], [-0.351, 2.233, 22.425], [6.069, 4.038, 22.299], [3.478, 6.339, 22.005], [2.869, 3.212, 22.156], [0.099, 5.512, 22.366], [2.343, 0.087, 22.53]]}}], "notes_on_the_results": {"notes": ["in cells 1, 2, 3 and 4 the two interfaces together are rich in the semiconductor's anions, as the search could choose among a face's endings and add atoms; a real contact with fewer to draw on could have another barrier", "the relaxation of cells 1, 3 and 4 stopped before it had settled, so those values aren't a fully relaxed interface's", "at this strain the contact's ideal crystal is unstable, and distorts in the cell as it does in the bulk; the interface energy is rough, since a thin film needn't distort just as that bulk does, and each 0.03 eV an atom between them is worth about 0.3 J/m², or 31% of a typical 1 J/m²", "at electron barriers under 0.18 eV the Fermi level is inside r²SCAN's own conduction band, whose electrons may hold the barrier up", "the search could add or remove atoms at the chemical potentials given, as if from a reservoir, and the interface energy includes what that gained; had the two crystals been their only source, with pure elements left over, the same cells would give 0.91 J/m², or less if those elements reacted in turn", "the learned potential has this contact's own cell up to 44% from r²SCAN's, so its choice of cells is less sure", "the calculated gap is 0.2 to 0.4 eV narrower than the measured one"]}, "run_times": ["structure search with the learned potential PET-MAD, 4 runs (143 to 237 atoms): 870 to 1,727 s each on 16 vCPUs (AMD EPYC, Intel Xeon).", "r²SCAN relaxation in our DFT code, 4 runs (143 to 237 atoms): 700 to 2,927 s each on 16 vCPUs (Intel Xeon).", "r²SCAN single point in our DFT code (207 atoms): 364 s on 60 vCPUs (AMD EPYC).", "r²SCAN single point in our DFT code, 2 runs (235 to 237 atoms): 303 to 375 s each on 60 vCPUs (AMD EPYC, Intel Xeon).", "r²SCAN single point in our DFT code (143 atoms): 203 s on 16 vCPUs (AMD EPYC).", "relaxation of the strained bulk contact with the learned potential PET-MAD, 4 runs (2 atoms): 12 to 26 s each on 4 vCPUs (Intel Xeon).", "relaxations of a shaken bulk supercell with the learned potential PET-MAD, 4 runs (56 to 104 atoms): 52 to 170 s each on 16 vCPUs (Intel Xeon).", "r²SCAN relaxation of a bulk supercell of the contact in our DFT code, 5 runs (56 to 104 atoms): 73 to 4,299 s each on 16 vCPUs (AMD EPYC, Intel Xeon).", "r²SCAN single point of a bulk supercell of the contact in our DFT code, 8 runs (56 to 104 atoms): 36 to 106 s each on 16 vCPUs (AMD EPYC, Intel Xeon).", "r²SCAN single points of the bulk references in our DFT code (2 atoms): 6 s on 16 vCPUs (AMD EPYC)."]}